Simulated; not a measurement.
{"property": "adsorption energy", "adsorbate": "CF2", "adsorbate_name": "difluorocarbene", "adsorbate_formula": "CF2", "surface": "a free monolayer of MoSe₂", "series": ["Adsorption of CF2 on layered materials, changing the material"], "definition": "The energy of the slab with one adsorbate, less those of the relaxed clean slab and the free adsorbate, so that a negative one means binding. It has no zero-point, thermal or spin–orbit term.", "method": "Plane-wave PAW DFT, with a dipole correction and Gaussian smearing of 0.01 eV, extrapolated to none. r²SCAN+rVV10 relaxed the slabs at a cutoff of 570 eV with a shifted 2×2 mesh. rev-vdW-DF2, RPBE-D3, HSE06-D3 and ωB97M-V are self-consistent single points on those structures, at 510 eV (570 for ωB97M-V). D3 is the dftd3 library's, with zero damping for RPBE and Becke–Johnson damping for HSE06. The free adsorbate is in a box, at Γ. The DFT code's cutoffs are the middle of a smooth edge, and its single points have its search for lower electronic states. The slab's runs have no spin, and that with the adsorbate was tested for a magnetic state.", "slab": "The sheet has the bulk crystal's lattice, and one atom is held so that it can't drift. Its cell has 32 Se and 16 Mo, and one adsorbate on one side, which is 0.66 per nm².", "search": "The learned potential PET-MAD with D3 proposed poses from 80 starts and 24 further moves. DFT took a few steps in 10 trials, and went on to relax 4. The search was for the whole molecule, and didn't look for its reactions, whose products may lie much lower. Starts were put in contact, so a barrier may lie between the gas and a structure here.", "known_errors": "Against 9 measured energies of hydrocarbons, N₂ and CO on graphite or graphene, r²SCAN+rVV10 passed our check. It missed them by 0.01 eV on average (3% of their mean), and changes between like cases by 0.02 eV (7%). The other methods' errors in the energies were 6% in rev-vdW-DF2 and 6% in RPBE-D3. None of those adsorbates had F, so this case counts as unchecked. In 76 adsorptions of molecules on silicon and, less often, its oxide and nitride, mostly weak ones, the mean differences from our values corrected to CCSD(T) were 8% (0.05 eV) for r²SCAN+rVV10, 10% for rev-vdW-DF2, 12% for ωB97M-V, 15% for RPBE-D3 and 17% for HSE06-D3. In 70 random cases, two searches that were at least as thorough as this one differed by over 0.05 eV in five (by up to 1.2 eV, or about 50%), and in a sixth only one of them found a minimum with the molecule whole. So a lower structure is missed in a few per cent or more. In 25 cases, 1.3 to 2 times the area moved the energy by 0.02 eV on average (1%), and 0.19 at most. In 27 cases on nine crystalline faces, a slab half as thick again moved it by 0.01 eV on average (1%) and 0.08 at most, but on rutile TiO₂(110) the thickness moved it by up to 0.3 eV (12%).", "adsorption_energy_eV": {"r²SCAN+rVV10": -0.19, "rev-vdW-DF2": -0.17, "RPBE-D3": -0.14, "HSE06-D3": -0.19, "ωB97M-V": -0.15}, "agreement": "The 5 functionals agree on the sign. They span 0.05 eV, or 26% of r²SCAN+rVV10's value.", "in_r²SCAN+rVV10": {"geometry": {"about": "A bond here is a distance within 0.4 Å of the sum of two covalent radii, or 0.3 Å with H.", "binding": "No atom of it is within bonding distance of the surface, and it has no ordinary hydrogen bond.", "pair_that_comes_nearest_to_a_bond_ang": {"adsorbate C to surface Se": 3.02}, "height_of_its_lowest_C_over_the_outermost_Se_ang": 2.77, "its_most_changed_bonds_free_and_adsorbed_ang": {"C–F": [[1.305, 1.309], [1.305, 1.308]]}, "largest_move_in_the_slab_but_for_H_ang": {"Se": 0.01}, "shortest_distance_to_its_periodic_images_ang": 11.16}, "parts_of_the_energy_eV": {"straining_the_slab": 0.0, "straining_the_adsorbate": 0.0, "joining_the_two_in_those_shapes": -0.19}, "rVV10's_term_within_the_whole_eV": -0.12, "bader_charges_e": {"net_on_the_adsorbate's_atoms": -0.04}, "dipole_of_the_free_adsorbate_debye": 0.68, "shift_of_the_vacuum_level_on_adsorption_eV": -0.04, "vibrations": {"about": "Harmonic and unscaled. The slab is fixed. Modes against the surface are rough, and those under 100 cm⁻¹ aren't listed.", "free_per_cm": [1214, 1086, 669], "adsorbed_per_cm": [1182, 1070, 661, 177], "change_of_zero_point_energy_on_adsorption_eV": 0.02}, "structure": {"about": "In Å, from the slab's nearest atom, with z along the outward normal.", "cell_ang": [[13.222, 0.0, 0.0], [-6.611, 11.45, 0.0], [0.0, 0.0, 20.0]], "adsorbate": ["C 1.02 0.62 2.78", "F 0.93 -0.57 3.32", "F -0.02 1.27 3.24"], "nearest_atoms_of_the_slab": ["Se 0.00 0.00 0.00", "Se 1.66 2.87 0.01", "Se 3.31 0.00 0.01", "Se -1.65 2.87 0.01", "Se 1.66 -2.86 0.01", "Mo 1.66 0.96 -1.64", "Se -1.65 -2.86 0.01", "Se -3.30 0.00 0.01", "Mo -1.65 0.96 -1.65", "Mo 0.00 -1.91 -1.65"]}}, "orbital_levels_from_the_vacuum_eV": {"about": "A thin slab's edges differ from a thick crystal's, and may be those of either face. An empty level within 1.2 eV of the vacuum is left out.", "r²SCAN+rVV10": {"clean_slab_over_the_whole_zone": {"highest_filled": -5.58, "lowest_empty": -4.02}, "free_adsorbate": {"highest_filled": -7.59, "lowest_empty": -3.33}, "with_the_adsorbate_on_the_mesh": {"highest_filled": -5.58, "lowest_empty": -3.93, "shares_of_those_on_the_adsorbate": [0.0, 0.0]}}, "HSE06": {"clean_slab_over_the_whole_zone": {"highest_filled": -5.73, "lowest_empty": -3.82}, "free_adsorbate": {"highest_filled": -8.5, "lowest_empty": -2.8}, "with_the_adsorbate_on_the_mesh": {"highest_filled": -5.74, "lowest_empty": -3.73, "shares_of_those_on_the_adsorbate": [0.0, 0.0]}}}, "runs_below": "They are those on the slab with its adsorbate, and any that ran out of memory. The references' had like inputs, and are left out with their warnings. The first steps were stopped after six on purpose, which the DFT code can call a failure.", "run_times": ["search for poses with the learned potential PET-MAD-S 1.6.0 and D3 (51 atoms): 290 s on 16 vCPUs (Intel Xeon).", "r²SCAN+rVV10 first steps from several poses in the DFT code, 3 runs (51 atoms): 415 to 1,463 s each on 8 vCPUs (AMD EPYC, Intel Xeon).", "r²SCAN+rVV10 relaxation, 2 runs (51 atoms): 49 to 67 s each on 8 vCPUs (AMD EPYC, Intel Xeon).", "r²SCAN+rVV10 forces at displaced structures, for vibrations, in the DFT code (51 atoms): 1,813 s on 8 vCPUs (Intel Xeon).", "r²SCAN+rVV10 single point, 2 runs (51 atoms): 544 to 1,518 s each on 8 vCPUs (AMD EPYC, Intel Xeon).", "rev-vdW-DF2 and RPBE single points (51 atoms): 82 s on 8 vCPUs (Intel Xeon).", "run in the DFT code that needed more memory, 2 runs: 506 to 3,045 s each on 8 vCPUs (AMD EPYC, Intel Xeon).", "HSE06 single point (51 atoms): 779 s on 16 vCPUs (AMD EPYC).", "ωB97M-V single point (51 atoms): 1,982 s on 16 vCPUs (AMD EPYC)."]}